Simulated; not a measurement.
{"formula": "NaTl2MoF6", "space_group": "Fm-3m", "property": "effective masses", "method": {"name": "r²SCAN+U without spin–orbit coupling or phonons, as the bare bands' conductivity masses, averaged over each edge's carriers at 300 K", "program": "The DFT code and BoltzTraP2 26.3.1"}, "notes": ["The distance to the next band is the least at one k-point, among the states within 0.1 eV of the edge.", "A density-of-states mass is that of one band with both spins which would hold as many carriers.", "Spin–orbit coupling on its heavy atoms can change the masses markedly.", "The moments are held in their order, which a real crystal may have lost at 300 K. Another order, even of nearly the same energy, can halve or double a heavy mass.", "These masses can depend strongly on the U, and with the same U two codes differed by a quarter in one of our tests. Real carriers in such a crystal may hop as small polarons, which are left out.", "The remaining notes are on the crystal's structure and ground state.", "The gap in r²SCAN+U may be too narrow, but a U on Mo or W can also open a gap in a crystal that is really a metal.", "r²SCAN+U can choose the wrong magnetic order, or give one to a crystal that really has none."], "caution": "Some of these results are doubtful; see the notes after them.", "values": {"electron_mass_mₑ": 0.47, "electron_density_of_states_mass_mₑ": 0.68, "effective_density_of_conduction_states_at_300_K_per_cm3": 1.4e+19, "conduction_bottom_at": "X", "distance_to_the_next_conduction_band_of_its_spin_eV": 1.15, "distance_to_the_conduction_bottom_of_the_other_spin_eV": 0.13, "hole_mass_mₑ": 10, "hole_density_of_states_mass_mₑ": 19, "effective_density_of_valence_states_at_300_K_per_cm3": 2.1e+21, "valence_top_at": "X", "distance_to_the_next_valence_band_of_its_spin_eV": 0.0, "distance_to_the_valence_top_of_the_other_spin_eV": 1.8}, "structure": {"cell": {"a": 8.615}, "sites": [["Na", "4a", 0, 0, 0], ["Tl", "8c", 0.25, 0.25, 0.25], ["Mo", "4b", 0.5, 0.5, 0.5], ["F", "24e", 0.2605, 0, 0]], "relaxed_in": "r²SCAN+U (U = 2.7 eV on Mo)", "starting_structure": "a measured one from the Crystallography Open Database"}, "ground_state": {"method": "r²SCAN+U", "program": "dft", "energy_above_hull_meV_per_atom": 0, "magnetic_order": "ferromagnetic", "kind_of_order_is_decided_in_this_method": false}, "notes_on_the_results": {"notes": ["Two bands of one spin meet at the valence top.", "The remaining notes are on the crystal's structure and ground state.", "The magnetic order is undecided, since the lowest states are too close to rank with confidence."], "on_the_method": {"known_error": "We have no test on magnets or on bands as narrow as its holes', whose masses depend strongly on the functional and the U, and whose real carriers often hop as small polarons."}}, "run_times": {"this_property": ["r²SCAN+U single point with band energies, 2 runs (10 atoms, 6×6×6 k-mesh, spin-polarised): 8 s (bands at 1 k-point) and 9 s (bands at 20 k-points) on 4 vCPUs (AMD EPYC).", "r²SCAN+U single point with band energies, 5 runs (10 atoms, 6×6×6 k-mesh, spin-polarised): from 6 s (bands at 81 k-points) to 17 s (bands at 320 k-points) on 16 vCPUs, summing to 50 s.", "BoltzTraP2, band interpolation and Boltzmann transport (10 atoms, 5 bands, 237 irreducible k-points): 10 s on 4 vCPUs (AMD EPYC).", "Together these used 15 vCPU-minutes."]}}